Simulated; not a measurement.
{"property": "capture of carriers at a defect's level", "host": "α-Al₂O₃", "formula": "Al2O3", "space_group": "R-3c", "defect": "Co on a site of Al", "symbol": "Co_Al", "level": "(+1/0)", "series": ["Capture at the levels of Co_Al in α-Al₂O₃", "Capture at the (+1/0) level of Co_Al in α-Al₂O₃, alone and with a neighbouring defect", "Capture at the (+1/0) level of defects on a site of Al in α-Al₂O₃", "Capture at the (+1/0) level of Co on a cation's site, in several hosts"], "method": "Every value is calculated by DFT, and not measured, in our plane-wave PAW DFT code. Each is under its method's name: the screened hybrid HSE06; DD-r²SCAN, which is r²SCAN with a share of 1/ε∞ = 0.322 of unscreened exact exchange; the middle-range hybrid HISS; or plain r²SCAN, whose gap is too narrow. The cell has 190 sites, on r²SCAN's lattice, with one mean-value k-point and smooth cutoffs centred on 510 eV (HSE06 and HISS) and 540 eV (DD-r²SCAN and r²SCAN). Each charge's start came from a search of many sites, shapes and spins in r²SCAN and HSE06. HSE06 relaxed those starts. To find two states that a downhill path joins, one charge's structure is then given the other charge and relaxed. Each method relaxed both states at those spins, and followed each along the line through the minima, with closed shells kept unpolarised. Lower electronic states were searched for at both minima's structures, and not at the other points. The points take a looser SCF tolerance than the default, which moved a test's energy by under 0.2 meV. Where the carrier leaves its orbital on the defect, the difference of the two curves is extended as a straight line. Levels have Kumagai and Oba's correction (Phys. Rev. B 89, 195205), and count from that method's own band edges. The ions beyond the cell are added, as a second vibration that a point charge displaces, to the relaxation energies, Huang–Rhys factors, light, barriers and cross-sections. Cross-sections follow Alkauskas, Yan and Van de Walle (Phys. Rev. B 90, 075202), on each method's anharmonic curves. All take HSE06's electron–phonon coupling with the bands within 26 meV of the edge, uncorrected for the cell's charge, and a point charge's Sommerfeld factor at HSE06's harmonic mean mass. That analysis is by our own code. There is no spin–orbit coupling, dispersion term, vibrational entropy or narrowing of the gap by vibrations.", "lab_check": {"result": "This kind missed most of the marks that were set before it was compared with measurements. Only its levels passed. The figures are HSE06's, mostly for Si, Ge and GaN, and no gate oxide or silicon nitride was checked.", "levels": "Passed in HSE06 and DD-r²SCAN, and missed in the other two. 55 of 57 were found, and missed by 0.13 eV on average (10% of the gap), and by up to 0.67. DD-r²SCAN's missed by 0.13, HISS's by 0.18 and r²SCAN's by 0.28. Differences within a host missed by 0.14 eV, which is 90% of their mean size, though those over 0.2 eV had the right sign in 93% of pairs. The only three in oxides (Ga₂O₃ and ZnO) were all about 0.4 eV too shallow (34 to 71% of their depth). HSE06's gaps of GaN and AlN are 8% too narrow, and the other hybrids' 5 to 16% too wide. Oxides' gaps may be further off.", "relaxation_energies": "Missed. 20 were too large by 0.17 eV on average (53% of the measured mean), as an offset and not a factor, and the other hybrids' were larger still. In GaN about 0.07 eV of that comes from how the measured ones are defined. Changes within a host were good to 28%, and those over 0.1 eV had the right sign in 96% of pairs. Ten phonon energies were 37% too low, largely as they leave out the ions beyond the cell.", "light": "Missed. All 16 energies were too low, by 0.45 eV on average (17%; DD-r²SCAN's missed by 12% and HISS's by 11%) and by up to 1.3 in ZnO, though changes over 0.2 eV within a host all had the right sign. Ten widths in GaN were within 11% on average, but their order was unreliable.", "cross_sections": "Missed badly. 30 of 44 got a value. The 16 that release under three times their relaxation energy were off by a median factor of 10, and by up to 10⁵. The other 14 were off by a median factor of about 6,000, and by up to 10¹⁰ or more, nearly all too low, as were all 7 at attractive centres.", "barriers": "Missed. The cross-sections' own had a value for only 11, which missed by 0.02 eV on average, or as much as their size. Of the 16 classical barriers on the curves, 8 were under 0.1 eV, and the rest were 0.12 to 2.3 eV. So a high barrier or a small cross-section here doesn't show that the real capture is slow."}, "known_error": "A random sample, of 69 levels of 25 defects, was repeated in HSE06 in a cell about twice as large, at one k-point. In gaps over 2 eV the levels moved by 0.3% of the gap on average, the relaxation energies by 1.5% of their mean and the barriers by 5% of theirs. In narrower gaps those were 1.3%, 7% and 27%, the last mostly in a few cases. Cross-sections typically moved under twofold, but at worst by over 10⁵ (in Ge). By the later, fuller set of those repeats, about one in nine distances between the minima, and one in seven Huang–Rhys factors, moved by 10% or more. Searching 26 crossings in all coordinates changed their barriers by about 20% of their mean, and lowered 5 by over 0.1 eV. In a small cell, VASP's HSE06 repeated 172 sums of the two relaxation energies to 0.3% of their mean in the wider gaps, and to 0.5% in the narrower. In one more it ended in another electronic state, and was 55% higher. A barrier that rests on an extended curve is rough. Searching 47 defects again, with three times the random moves, found a state that was over 0.1 eV lower at 5 of their 154 stable charges (3%), all in oxides.", "definitions": "Q is the mass-weighted distance along the straight line from the higher charge's minimum (x = 0) to the lower's (x = 1). A charge's relaxation energy is its energy at the other's structure above its own minimum. Its phonon energy is from the cell's curvature along Q about that minimum, and its Huang–Rhys factor counts the phonons in its relaxation. A barrier on the curves is the least classical energy at which the two states meet, with the carrier at its band's edge. Tunnelling or a crossing off the line can make a real activation energy far lower, and a repulsive centre's field adds to it. Marcus's is (released − λ)²/4λ, for the mean relaxation energy λ, where the two are within twofold. A capture is inverted if it releases more than the final charge's relaxation energy. Light's energies are vertical ones, between the level and that band's edge. They're given where they lie in the gap and both charges keep the carrier on the defect, and don't show that it glows. A width is at half height, for a Gaussian. It takes one vibration along the line for all those in the cell, and so is narrower than they would give wherever soft and stiff ones both take part. A cross-section is for direct capture by many phonons alone, into one final structure, and is the coefficient over √(3kT/m), with the density-of-states mass. It leaves out capture through excited or hydrogen-like states, other vibrations, Auger capture and light, so a real one can be far larger. The carrier is taken to be in its band, though many oxides trap holes by themselves. A host's atom between the sites, with an empty site beside it, has sometimes just swung aside by about 1 Å, with its bonds whole. A small v is a vacancy.", "notes_with_values_in_HSE06_unless_they_name_another_method": ["Some of these results are doubtful; see the notes after them."], "band_gap_eV": {"HSE06": 8.11, "DD-r²SCAN": 10.15, "HISS": 9.45, "r²SCAN": 7.15}, "level_above_valence_band_eV": {"HSE06": 1.12, "DD-r²SCAN": 1.77, "HISS": 1.31, "r²SCAN": 0.83}, "distance_between_the_minima_u½Å": {"HSE06": 0.79, "DD-r²SCAN": 0.81, "HISS": 0.82, "r²SCAN": 0.76}, "longest_move_of_an_atom_Å": {"HSE06": 0.06, "DD-r²SCAN": 0.06, "HISS": 0.06, "r²SCAN": 0.05}, "part_of_each_relaxation_energy_from_ions_beyond_the_cell_eV": 0.39, "states": [{"charge": 1, "net_spin_μB": 1, "structure_in_HSE06": "One Co lies on a 6-fold site of Al, with 6 O at 1.85 to 1.90 Å.", "relaxation_energy_eV": {"HSE06": 0.88, "DD-r²SCAN": 0.91, "HISS": 0.94, "r²SCAN": 0.82}, "phonon_energy_meV": {"HSE06": 81, "DD-r²SCAN": 82, "HISS": 83, "r²SCAN": 79}, "Huang_Rhys_factor": {"HSE06": 9.7, "DD-r²SCAN": 10.0, "HISS": 10.0, "r²SCAN": 9.0}}, {"charge": 0, "net_spin_μB": 0, "structure_in_HSE06": "One Co lies on a 6-fold site of Al, with 6 O at 1.91 to 1.92 Å.", "relaxation_energy_eV": {"HSE06": 0.92, "DD-r²SCAN": 0.96, "HISS": 0.98, "r²SCAN": 0.87}, "phonon_energy_meV": {"HSE06": 84, "DD-r²SCAN": 85, "HISS": 86, "r²SCAN": 82}, "Huang_Rhys_factor": {"HSE06": 9.9, "DD-r²SCAN": 10.0, "HISS": 11.0, "r²SCAN": 9.4}}], "electron_capture": {"reaction": "Co_Al(+1) + e⁻ → Co_Al(0)", "centre": "attractive", "energy_released_eV": {"HSE06": 6.99, "DD-r²SCAN": 8.38, "HISS": 8.13, "r²SCAN": 6.32}, "barrier_on_the_curves_eV": {"HSE06": "over 2.5", "DD-r²SCAN": "over 2.5", "HISS": "over 2.5", "r²SCAN": "over 2.5"}, "Marcus's_barrier_eV": {"HSE06": "over 2.5", "DD-r²SCAN": "over 2.5", "HISS": "over 2.5", "r²SCAN": "over 2.5"}, "emitted_light_eV": {"HSE06": 6.07, "DD-r²SCAN": 7.41, "HISS": 7.15, "r²SCAN": 5.46}, "its_width_at_0_K_eV": {"HSE06": 0.7, "DD-r²SCAN": 0.71, "HISS": 0.72, "r²SCAN": 0.68}, "absorbed_light_that_frees_the_carrier_eV": {"HSE06": 7.87, "DD-r²SCAN": 9.29, "HISS": 9.08, "r²SCAN": 7.14}, "doubts_on_the_cross_section": "In HSE06 the capture releases over three times its relaxation energy, where one vibration gives far too little, and other routes usually take over. An attractive centre often captures much faster through its hydrogen-like states.", "direct_multiphonon_cross_section_at_300_K_cm²": {"HSE06": "under 1e-24", "DD-r²SCAN": "under 1e-24", "HISS": "under 1e-24", "r²SCAN": "under 1e-24"}, "in_HSE06": {"coupling_eV_per_u½Å": 0.015, "coupling_taken_at": "Co_Al(0)", "Sommerfeld_factor_at_300_K": 10.0}}, "hole_capture": {"reaction": "Co_Al(0) + h⁺ → Co_Al(+1)", "centre": "neutral", "energy_released_eV": {"HSE06": 1.12, "DD-r²SCAN": 1.77, "HISS": 1.31, "r²SCAN": 0.83}, "barrier_on_the_curves_eV": {"HSE06": 0.02, "HISS": 0.04, "r²SCAN": 0.0}, "Marcus's_barrier_eV": {"HSE06": 0.01, "DD-r²SCAN": 0.19, "HISS": 0.03, "r²SCAN": 0.0}, "emitted_light_eV": {"HSE06": 0.24, "DD-r²SCAN": 0.86, "HISS": 0.37}, "its_width_at_0_K_eV": {"DD-r²SCAN": 0.68}, "absorbed_light_that_frees_the_carrier_eV": {"HSE06": 2.04, "DD-r²SCAN": 2.73, "HISS": 2.3, "r²SCAN": 1.69}, "direct_multiphonon_cross_section_at_300_K_cm²": {"HSE06": 1.3e-15, "DD-r²SCAN": 7.7e-17, "HISS": 9.6e-16, "r²SCAN": 1.5e-15}, "its_range_among_the_hybrids_in_decades": 1.2, "in_HSE06": {"coupling_eV_per_u½Å": 0.03, "coupling_taken_at": "Co_Al(+1)", "Sommerfeld_factor_at_300_K": 1.0, "coefficient_at_300_K_cm³_per_s": 1e-08, "cross_section_cm²": {"150 K": 1.8e-15, "450 K": 1e-15}, "its_activation_energy_near_300_K_eV": -0.01}}, "agreement_between_methods": {"the_level_lies": {"in the gap's lower half": "HSE06, DD-r²SCAN, HISS and r²SCAN"}, "the_lower_barrier_on_the_curves_is": {"the hole's": "HSE06, DD-r²SCAN, HISS and r²SCAN"}, "the_electron's_capture_is": {"inverted": "HSE06, DD-r²SCAN, HISS and r²SCAN"}, "the_hole's_capture_is": {"inverted": "HSE06, DD-r²SCAN, HISS and r²SCAN"}, "range_of_λ_among_the_hybrids_as_percent_of_its_mean": 7}, "atoms_in_HSE06": {"orbital_that_takes_the_carrier": "By Löwdin's projections at x = 0.5 and one k-point, which can make like atoms differ, it has 84% on Co1 (mostly d), and 0% on the half of the atoms that is furthest from the defect.", "bonds_and_near_distances_that_change_most_Å_from_+1_to_0": ["O1–Al3 2.046 → 1.965", "O2–Al1 2.046 → 1.965", "O3–Al2 2.045 → 1.965", "O1–Co1 1.855 → 1.913", "O2–Co1 1.855 → 1.913", "O3–Co1 1.855 → 1.913"], "columns": "atom | place at x = 0, in Å from the defect's middle | move to x = 1, in Å | moments at x = 0 and 1, in μB | Bader charges likewise", "nearest_atoms": ["Co1 | 0.00 0.00 0.00 | 0.00 0.00 -0.01 | 1.05 0.00 | 1.75 1.54", "O1 | -0.89 -1.36 0.89 | -0.04 -0.03 0.03 | 0.00 0.00 | -1.44 -1.55", "O2 | -0.73 1.45 0.89 | 0.00 0.05 0.03 | 0.00 0.00 | -1.44 -1.55", "O3 | 1.63 -0.09 0.89 | 0.04 -0.02 0.03 | 0.00 0.00 | -1.44 -1.55", "O4 | 0.73 -1.24 -1.24 | 0.00 -0.02 -0.02 | -0.02 0.00 | -1.48 -1.55", "O5 | -1.44 -0.01 -1.24 | -0.02 0.01 -0.02 | -0.02 0.00 | -1.48 -1.55", "O6 | 0.71 1.25 -1.24 | 0.01 0.01 -0.02 | -0.02 0.00 | -1.48 -1.56", "Al1 | 0.01 2.76 2.27 | -0.01 -0.02 -0.02 | 0.00 0.00 | 2.59 2.59", "Al2 | 2.38 -1.39 2.27 | -0.01 0.02 -0.02 | 0.00 0.00 | 2.59 2.59", "Al3 | -2.40 -1.37 2.27 | 0.02 0.00 -0.02 | 0.00 0.00 | 2.59 2.59"]}, "curves_in_HSE06": {"columns": "x | Q in u½Å | the cell's energy in eV above its own minimum, of Co_Al(+1) | of Co_Al(0). Brackets mark a point that the curve leaves out, as one charge's electrons are changing their state there or before it, and a dash one that wasn't obtained.", "points": ["-2.28 | -1.81 | 2.603 | 5.612", "-1.68 | -1.33 | 1.402 | 3.741", "-1.10 | -0.88 | 0.601 | 2.306", "-0.53 | -0.42 | 0.141 | 1.231", "0.00 | 0.00 | 0.000 | 0.524", "0.25 | 0.20 | 0.031 | 0.295", "0.50 | 0.40 | 0.123 | 0.131", "0.75 | 0.60 | 0.275 | 0.033", "1.00 | 0.79 | 0.489 | 0.000", "1.51 | 1.20 | 1.115 | 0.142", "2.06 | 1.64 | 2.043 | 0.604", "2.61 | 2.07 | (3.104) | 1.405", "3.18 | 2.53 | – | 2.605"]}, "host_crystal": {"primitive_cell_Å": ["-4.7596 0.0000 0.0000", "2.3798 -4.1219 0.0000", "-2.3798 1.3740 4.3321"], "supercell_matrix": [[-2, -3, -1], [0, 2, -1], [3, 0, -1]], "nearest_image_Å": 12.7, "means_over_directions_in_r²SCAN": {"optical_permittivity": 3.1, "static_permittivity": 10.1, "mean_longitudinal_optical_phonon_meV": 108}, "masses_of_one_band_and_valley_in_HSE06": {"electron": {"density_of_states": 0.38, "harmonic_mean": 0.38}, "hole": {"density_of_states": 2.1, "harmonic_mean": 0.9}}}, "notes_on_the_results": {"notes_with_values_in_HSE06_unless_they_name_another_method": ["At its own structure Co_Al(0) has a lower electronic state than the one whose values are given: by 0.09 eV in DD-r²SCAN (net spin 0 μB)."]}, "run_times": ["HSE06 relaxation and search for lower electronic states in our DFT code, 3 runs (190 atoms): 27 to 32 s each on one H100.", "HSE06 in our DFT code: both charges' relaxations, the points of both curves, and the searches for lower electronic states (190 atoms): 198 s on one H100.", "HSE06 relaxation of the perfect supercell, and band edges in the primitive cell, in our DFT code (190 atoms): 22 s on one H200.", "HSE06 electron–phonon couplings with the band edges in our DFT code (190 atoms): 120 s on one H100.", "DD-r²SCAN in our DFT code: both charges' relaxations, the points of both curves, and the searches for lower electronic states (190 atoms): 647 s on one H100.", "DD-r²SCAN relaxation of the perfect supercell, and band edges in the primitive cell, in our DFT code (190 atoms): 14 s on one H200.", "HISS in our DFT code: both charges' relaxations, the points of both curves, and the searches for lower electronic states (190 atoms): 245 s on one H100.", "HISS relaxation of the perfect supercell, and band edges in the primitive cell, in our DFT code (190 atoms): 28 s on one H200.", "r²SCAN in our DFT code: both charges' relaxations, the points of both curves, and the searches for lower electronic states (190 atoms): 1,199 s on 32 vCPUs (AMD EPYC 9755).", "r²SCAN relaxation of the perfect supercell, and band edges in the primitive cell, in our DFT code (190 atoms): 12 s on 32 vCPUs (AMD EPYC)."]}